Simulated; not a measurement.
{"formula": "CaLaMgTaO6", "space_group": "Pc", "property": "second-order optical susceptibility", "method": {"name": "r²SCAN perturbation theory to third order, for the electrons at low frequency with the ions held", "program": "The DFT code, with our own scripts for the figures over directions", "known_error": "In our tests on 17 crystals with gaps over 1.5 eV in r²SCAN, a main entry was typically 15% from the one measured with infrared light and at worst 3 times it, in NaNO₂, and small entries were far rougher."}, "notes": ["The response has local fields but no excitons, and keeps r²SCAN's own gap, which is about 4.7 eV on its k-mesh, though a mesh can miss the band edges.", "d is half of χ⁽²⁾, in Voigt's notation with x along a, y along b and z normal to both. Symmetry, and Kleinman's at low frequency, gives the entries that aren't listed, and all change sign in the inverted crystal.", "A powder's d is Kurtz and Perry's root mean square over orientations, which ignores phase matching. The largest d is a size, without its sign.", "Miller's ratio is the powder's d over the cube of the mean linear susceptibility.", "The values leave out spin–orbit coupling.", "The remaining notes are on the crystal's structure and ground state.", "In a wide-gap oxide of Ti, V, Nb, Ta, Mo or W, the gap in r²SCAN is typically 0 to 15% below the measured edge of absorption, by our tests."], "values": {"powder_d_pm_per_V": 1.91, "largest_d_with_pump_and_harmonic_polarised_alike_pm_per_V": 2.96, "light_polarised_for_that_d": "at θ = 53° from z and φ = 99° from x", "d_pm_per_V": {"d32": 2.32, "d31": -1.83, "d33": 0.79, "d12": -0.69, "d11": 0.68, "d13": -0.58}, "refractive_indices_for_light_polarised": {"at θ = 22° from z and φ = 180° from x": 2.027, "along b": 2.036, "at θ = 68° from z and φ = 0° from x": 2.054}, "miller_ratio_pm_per_V": 0.061}, "structure": {"cell": {"a": 5.54, "b": 5.644, "c": 9.63, "beta": 125.04}, "sites": [["Ca", "2a", 0, 0.2026, 0], ["La", "2a", 0.4777, 0.2885, 0.4974], ["Mg", "2a", 0.2373, 0.2501, 0.7493], ["Ta", "2a", 0.7358, 0.2481, 0.2473], ["O", "2a", 0.0648, 0.0441, 0.2923], ["O", "2a", 0.4036, 0.4478, 0.2035], ["O", "2a", 0.4879, 0.0357, 0.7024], ["O", "2a", 0.5854, 0.2736, 0.0053], ["O", "2a", 0.8976, 0.2211, 0.4927], ["O", "2a", 0.9841, 0.465, 0.7983]], "relaxed_in": "r²SCAN", "starting_structure": "a calculated one from the Materials Project"}, "ground_state": {"method": "r²SCAN", "program": "dft", "energy_above_hull_meV_per_atom": 0, "magnetic_order": "none"}, "run_times": {"this_property": ["r²SCAN DFPT Raman tensors and χ⁽²⁾ with their ground state (20 atoms, 18 k-points, 32-point k-mesh for the density and further k-points of its own for the field's response): 87 s on 16 vCPUs (AMD EPYC)."]}}